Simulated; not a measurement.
{"formula": "PbSe", "space_group": "Fm-3m", "property": "lattice thermal conductivity", "of": {"temperature_K": 600}, "method": {"name": "the phonons' Boltzmann equation with three-phonon, four-phonon and isotope scattering, and wave-like tunnelling between branches, on forces from r²SCAN+rVV10", "program": "The DFT code, phono3py 4.13 and FourPhonon 1.3, with our own scripts for the force constants", "known_error": "In our tests near 300 K, some in PBEsol, crystals that were too anharmonic for this method or had imaginary modes came out at 0.3 to 4 times the measured value."}, "notes": ["Wavevectors q are in the reciprocal axes of the conventional cell.", "The vibrations are calculated without spin–orbit coupling, which can shift them with such heavy atoms.", "The remaining notes are on the crystal's structure and ground state.", "Without spin–orbit coupling, the gap in r²SCAN+rVV10 of a compound of Pb, Bi or Po can be far wider than the real one, as it is in PbTe and Bi₂Te₃.", "With spin–orbit coupling a gap in r²SCAN+rVV10 is usually too narrow, so it needn't be nearer the real one than the gap without."], "caution": "Some of these results are doubtful; see the notes after them.", "values": {"conductivity_W_per_m_K": null}, "structure": {"cell": {"a": 6.14}, "sites": [["Pb", "4a", 0, 0, 0], ["Se", "4b", 0.5, 0.5, 0.5]], "relaxed_in": "r²SCAN+rVV10", "starting_structure": "a guess, made by putting other elements into a known structure and scaling its cell"}, "measured": ["The measured thermal conductivity of the lattice is about 1.9 W/(m K), at room temperature, by laser flash, on a single crystal (Androulakis et al., arXiv:1108.2109, 2011).", "Defects scatter too, so a real sample's value tends to lie below a perfect crystal's."], "ground_state": {"method": "r²SCAN+rVV10", "program": "dft", "energy_above_hull_meV_per_atom": 0, "magnetic_order": "none"}, "notes_on_the_results": {"notes": ["The conductivity isn't settled, since in displacements as large as thermal motion's at 600 K the cubic forces are 35.0% of the harmonic ones, and we trust force constants of the lattice at rest only up to 30%. The fitted force constants give no imaginary phonon.", "Its phonons' widths are on average 21.4% of their frequencies, counting none as over 100%, where we trust this perturbation theory only up to 8%. The solution itself came to 0.73 W/(m K), as a mean over directions. That and the figures below may be far off, and count as no values. In our tests, crystals that were too anharmonic mostly came out at 0.4 to 0.9 times their measured conductivities, but CuI at 4 times. The force constants were fitted to the forces in 72 randomly displaced supercells, with Born charges found by perturbation theory with r²SCAN.", "The heat capacity is 1.43 MJ/(m³ K). In displacements as large as classical thermal motion's, the cubic forces are 35% of the harmonic ones. The strongest bonds set that figure, which says little of a loosely held atom. Over all the modes, most of which carry little heat, the phonons' widths are on average 21.4% of their frequencies. Four-phonon collisions make 27% of the scattering of those that carry the heat.", "Half of the heat is carried by phonons below 48 cm⁻¹, and nine tenths below 107, in a spectrum that reaches 153. Half is carried by free paths of over 1.5 nm, in modes that hold 8.6% of the heat capacity. Half is carried by phonons that are faster than 1.8 km/s, and half by those that live longer than 0.95 ps. These medians follow whichever modes still carry the heat, so more scattering can raise them.", "By frequency, in steps of 20 cm⁻¹ from zero, the shares of the heat are 19, 23, 14, 13, 15 and 13%, with 3% above 120. By branch, counted from the lowest at each wavevector, they are 25, 15, 30, 13, 12 and 6%.", "These are the 8 modes with the largest shares of the heat on this mesh of 9,261 wavevectors, each with its number of equivalent wavevectors, its frequency, speed and lifetime, and their joint share: branch 3 at q = (1/21, 1/21, 1/21), ×8, 14 cm⁻¹, 3.0 km/s, 29 ps, 5.2%; branch 2 at q = (1/7, 1/21, 1/21), ×24, 15 cm⁻¹, 2.0 km/s, 8.7 ps, 1.5%; branch 1 at q = (1/7, 1/21, 1/21), ×24, 14 cm⁻¹, 1.8 km/s, 10 ps, 1.4%; branch 1 at q = (2/21, 2/21, 0), ×12, 10 cm⁻¹, 1.3 km/s, 34 ps, 1.2%; branch 3 at q = (2/21, 2/21, 0), ×12, 24 cm⁻¹, 3.2 km/s, 5.0 ps, 1.2%; branch 1 at q = (5/21, 1/7, 1/21), ×48, 21 cm⁻¹, 1.6 km/s, 6.3 ps, 1.2%; branch 1 at q = (1/21, 1/21, 1/21), ×8, 10 cm⁻¹, 2.1 km/s, 14 ps, 1.1%; branch 2 at q = (1/21, 1/21, 1/21), ×8, 10 cm⁻¹, 2.1 km/s, 14 ps, 1.1%. The modes nearest Γ also stand for the longer waves that the mesh misses, so their shares, and those of the lowest frequencies, depend on the mesh. The four-phonon rates are sampled at random, so the lifetime and share of a mode that is scattered mostly that way can be far off.", "It would be 34% higher without four-phonon scattering, the same with one isotope of each element, and 5% lower by relaxation times, which treat every collision as resisting the flow. Tunnelling between modes gives 22% of it, or 0.16 W/(m K), which is left out of the shares of the heat above. Our own correction for the longest sound waves, which phono3py's mesh samples poorly, gives 4% of the conductivity. In grains of 100 nm, whose walls scatter every phonon, it is 0.69 W/(m K), or 95% as much. That includes 0.16 W/(m K) of tunnelling, which was calculated again with the walls' scattering added to the modes' widths. Of the heat in those grains, tunnelling aside, half is carried below 57 cm⁻¹ and nine tenths below 108, and the lowest three branches carry 67%. Tunnelling isn't calculated again for the mean values without four-phonon scattering and with one isotope of each element, but is held at 0.16 W/(m K).", "By the fitted force constants, the lowest optical mode at Γ is 46 cm⁻¹, with 72% of its kinetic energy on Se and 28% on Pb; and the lowest mode of the waves that double the cell, at X, is 35 cm⁻¹, moving the atoms mostly across the wavevector, with 91% of its kinetic energy on Pb. Under 40 cm⁻¹ the fit can be off by tens of cm⁻¹, and can hide a weak instability. A mode can be low because its atoms are heavy, so these shares needn't show which atom is held most loosely.", "At 600 K its phonons are strongly damped. Heat then also shifts their frequencies, which is left out, and can change the value by a third or more.", "A separate calculation of its harmonic spectrum, by frozen waves, found no imaginary mode at its own wavevectors.", "The remaining notes are on the crystal's structure and ground state.", "The crystal's relaxation began in space group R3m with 2 atoms in the primitive cell, and ended within 0.03 Å of the higher symmetry of space group Fm-3m.", "The crystal's strongest bonds, judged by their lengths, formed layers before its relaxation, and now form a three-dimensional network.", "An estimate puts this formula's other structure higher. It rests on a stored DFT result in the DFT code's r²SCAN+rVV10."]}, "run_times": {"this_property": ["Drawing of randomly displaced supercells: 1 s on 4 vCPUs (AMD EPYC).", "r²SCAN+rVV10 single point, 76 runs: from 8 s (18 atoms, 24 k-points) to 26 s (30 atoms, 3×3×3 k-mesh) on 16 vCPUs (AMD EPYC), summing to 20 min.", "r²SCAN DFPT permittivity and Born charges with their ground state (2 atoms, 9×9×9 k-mesh, 12×12×12 non-uniform k-mesh for the field's response in a reduced basis): 2.5 min on 4 vCPUs (AMD EPYC).", "phono3py and FourPhonon, phonon Boltzmann transport with three-phonon scattering and randomly sampled four-phonon processes, after a fit of force constants to given forces (2 atoms, 9,261 three-phonon q-points): 2.0 min on 16 vCPUs (AMD EPYC).", "Together these used 6.1 vCPU-hours."]}}